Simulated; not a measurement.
{"material": "amorphous Nb₀.₆Y₀.₄O₁.₈N₀.₂ on 4H-SiC", "family": "amorphous insulators on GaN and silicon carbide", "design": {"channel": "4H-SiC", "host": "Nb", "guest": "Y", "share": 0.4, "nitrogen": 0.1}, "what": "one cell of amorphous Nb₀.₆Y₀.₄O₁.₈N₀.₂", "formula": "Nb21Y14N7O63", "method": "Quenched from the melt with the learned potential PET-MAD, which also gave the vibrations, and relaxed with its cell in r²SCAN (our DFT code). The gap with vibrations is from one snapshot, so its difference from the gap at rest is noisy. A gap is at Γ. It passes over one filled level for every 20 anions, and up to as many empty ones that are spread over fewer than ten atoms. The optical permittivity is from r²SCAN in VASP.", "check_against_measurements": {"summary": "Barriers for holes were compared with 18 photoemission values from three groups, mostly of simple oxides on GaN. A change of insulator within one group's values was 0.63 eV off, against 1.03 eV for predicting no change, but among the metal oxides alone it was hardly better than predicting no change. Barriers for electrons failed the same check (1.6 eV off, no better than no change), and oxynitrides, the interface's own dipole and the other properties are unchecked.", "properties": {"barrier for holes": {"bar": "missed, with an error in a change of 0.63 eV, where 0.5 was allowed and predicting no change gives 1.03", "least_change_taken_as_resolved": "0.65 eV"}}, "failed": {"barrier for electrons": "an error in a change of 1.63 eV, against a bar of 0.50 and 1.60 for predicting no change"}}, "known_limit": "Against 12 measured cases on GaN and SiC, ten of this method's conduction edges were within about 0.8 eV, as often high as low. MgO's was about 3 eV too low, and that of an oxide of Al and Ti 1.5 eV too high. So a change in the barrier for electrons between insulators was no better than predicting none.", "caveats": ["By our own rule, a cell is partly crystallised if its cations' strongest Bragg peak is over half a perfect crystal's. Glassy ones have 0.15 to 0.4 of it, and some lie between.", "The hybrid's gaps of these glasses can miss those of real films by about 2 eV either way. Silica's is 9.9 eV against a measured 8.9 (Afanas'ev and Stesmans, 2000), and MgO's barriers on GaN are 2.3 eV for holes and 0.1 for electrons, against a measured 1.2 and 2.8 (Supardan and colleagues, 2019)."], "quench_ps": 14.1, "partly_crystallised": false, "gap_ev": {"r2scan": 3.281, "hse06": 4.272, "dielectric_dependent_pbe0": 4.711, "dielectric_dependent_pbe0_with_vibrations": 4.58}, "cations": {"Nb": {"anions_around": 5.762, "median_bond_angstrom": 1.997}, "Y": {"anions_around": 7.214, "median_bond_angstrom": 2.341}}, "largest_force_left_ev_angstrom": 0.028, "structure_from_learned_potential": {"lattice_angstrom": [[11.373, 0.0, 0.0], [0.0, 11.373, 0.0], [0.0, 0.0, 11.373]], "sites_fractional": [["Nb", 0.0623, 0.3127, 0.275], ["O", 0.664, 0.8609, 0.4519], ["O", 0.345, 0.4894, 0.1157], ["Nb", 0.3635, 0.5602, 0.2873], ["O", 0.0216, 0.6386, 0.3109], ["O", 0.2528, 0.6032, 0.4272], ["O", 0.0916, 0.1472, 0.346], ["O", 0.1687, 0.9359, 0.9343], ["O", 0.3449, 0.5944, 0.662], ["O", 0.6162, 0.0089, 0.9227], ["O", 0.9503, 0.4294, 0.3378], ["O", 0.6831, 0.2158, 0.0438], ["O", 0.1046, 0.0892, 0.7761], ["O", 0.3746, 0.8273, 0.0715], ["Y", 0.0124, 0.039, 0.1996], ["Nb", 0.0718, 0.0843, 0.5043], ["Y", 0.6239, 0.0657, 0.2018], ["O", 0.4805, 0.6385, 0.1811], ["Nb", 0.7443, 0.5147, 0.5633], ["Y", 0.7661, 0.9652, 0.7997], ["N", 0.8048, 0.3615, 0.8004], ["Nb", 0.663, 0.7845, 0.6045], ["Nb", 0.358, 0.1521, 0.23], ["O", 0.6056, 0.4972, 0.6391], ["O", 0.372, 0.9945, 0.8459], ["O", 0.609, 0.856, 0.7445], ["O", 0.927, 0.1342, 0.5625], ["Y", 0.1655, 0.2802, 0.7441], ["N", 0.7487, 0.3315, 0.5388], ["O", 0.5077, 0.2199, 0.265], ["O", 0.9375, 0.2319, 0.203], ["O", 0.6915, 0.1365, 0.3716], ["Nb", 0.5639, 0.1644, 0.9449], ["Nb", 0.944, 0.4501, 0.7866], ["O", 0.3157, 0.8295, 0.5928], ["Y", 0.46, 0.409, 0.7134], ["O", 0.9688, 0.9127, 0.0513], ["N", 0.1458, 0.8733, 0.2861], ["O", 0.5225, 0.7105, 0.5771], ["Y", 0.7863, 0.012, 0.4848], ["Nb", 0.7719, 0.6272, 0.9885], ["O", 0.3242, 0.1551, 0.3943], ["Nb", 0.2372, 0.5885, 0.7946], ["Nb", 0.822, 0.2492, 0.6636], ["Y", 0.2159, 0.3834, 0.0212], ["Y", 0.9432, 0.7366, 0.687], ["O", 0.4778, 0.596, 0.3992], ["Nb", 0.6172, 0.2883, 0.4083], ["N", 0.4391, 0.1319, 0.0543], ["O", 0.5231, 0.2632, 0.8226], ["Y", 0.6159, 0.7088, 0.3011], ["Y", 0.55, 0.8094, 0.9272], ["Nb", 0.3421, 0.6489, 0.0448], ["Nb", 0.3665, 0.6991, 0.5204], ["O", 0.1503, 0.3647, 0.4227], ["O", 0.8809, 0.8121, 0.2686], ["O", 0.9591, 0.6673, 0.086], ["O", 0.8688, 0.1171, 0.8721], ["O", 0.0324, 0.728, 0.5179], ["O", 0.7566, 0.6644, 0.6708], ["O", 0.7446, 0.6641, 0.1529], ["O", 0.2462, 0.0281, 0.1428], ["O", 0.7292, 0.1096, 0.6662], ["N", 0.7653, 0.7987, 0.9613], ["O", 0.6496, 0.412, 0.3255], ["O", 0.1879, 0.1837, 0.5693], ["O", 0.9866, 0.3154, 0.6743], ["O", 0.4298, 0.9952, 0.2546], ["Y", 0.0633, 0.5341, 0.4756], ["O", 0.2993, 0.3595, 0.625], ["O", 0.4839, 0.3034, 0.5132], ["O", 0.9151, 0.6112, 0.8555], ["O", 0.8397, 0.4655, 0.0657], ["O", 0.1433, 0.7396, 0.7715], ["O", 0.6264, 0.6117, 0.9313], ["O", 0.3857, 0.7994, 0.3644], ["O", 0.9562, 0.8874, 0.8216], ["O", 0.1127, 0.947, 0.5742], ["O", 0.8096, 0.0198, 0.1634], ["O", 0.2618, 0.6864, 0.2015], ["O", 0.0394, 0.3674, 0.8998], ["O", 0.2491, 0.2077, 0.9195], ["O", 0.729, 0.6182, 0.4421], ["Nb", 0.9492, 0.5344, 0.1845], ["Nb", 0.02, 0.8034, 0.3658], ["O", 0.3026, 0.4342, 0.8435], ["O", 0.8171, 0.8794, 0.6285], ["O", 0.3562, 0.4007, 0.3413], ["N", 0.0723, 0.4339, 0.1481], ["Nb", 0.8053, 0.8544, 0.1236], ["O", 0.2266, 0.2599, 0.1878], ["Nb", 0.3063, 0.302, 0.4705], ["Nb", 0.0135, 0.0342, 0.9022], ["Y", 0.0583, 0.7615, 0.957], ["Nb", 0.3101, 0.8632, 0.2329], ["N", 0.1964, 0.6087, 0.9675], ["O", 0.0381, 0.1386, 0.0273], ["O", 0.9558, 0.9692, 0.4008], ["O", 0.1154, 0.5094, 0.7144], ["Nb", 0.2951, 0.0609, 0.9728], ["O", 0.6399, 0.8709, 0.1703], ["O", 0.4019, 0.6827, 0.89], ["Y", 0.2204, 0.9175, 0.7313], ["Y", 0.8766, 0.2711, 0.0137], ["O", 0.9133, 0.5265, 0.6153]]}, "structure_after_r2scan": {"lattice_angstrom": [[11.5, 0.004, 0.012], [0.004, 11.337, 0.278], [0.012, 0.278, 11.215]], "sites_fractional": [["Nb", 0.0663, 0.3074, 0.2801], ["O", 0.6709, 0.8693, 0.4474], ["O", 0.3455, 0.4911, 0.1172], ["Nb", 0.3637, 0.5605, 0.2891], ["O", 0.0256, 0.632, 0.3146], ["O", 0.2547, 0.6016, 0.4316], ["O", 0.1, 0.1383, 0.3469], ["O", 0.168, 0.9353, 0.9367], ["O", 0.3527, 0.5963, 0.6659], ["O", 0.6147, 0.0085, 0.9186], ["O", 0.9506, 0.4207, 0.3423], ["O", 0.6819, 0.2084, 0.0449], ["O", 0.1034, 0.0922, 0.7765], ["O", 0.3715, 0.837, 0.0652], ["Y", 0.01, 0.0351, 0.2038], ["Nb", 0.0734, 0.0816, 0.5101], ["Y", 0.6224, 0.0634, 0.2052], ["O", 0.478, 0.6443, 0.1749], ["Nb", 0.7437, 0.5176, 0.5642], ["Y", 0.7662, 0.9655, 0.8015], ["N", 0.8063, 0.3625, 0.7957], ["Nb", 0.6606, 0.7924, 0.6066], ["Nb", 0.3598, 0.1503, 0.232], ["O", 0.6029, 0.5027, 0.6358], ["O", 0.367, 0.0075, 0.8381], ["O", 0.6077, 0.8556, 0.7477], ["O", 0.9308, 0.1435, 0.5534], ["Y", 0.1633, 0.2827, 0.746], ["N", 0.7495, 0.3381, 0.5346], ["O", 0.5049, 0.2175, 0.2624], ["O", 0.9411, 0.2291, 0.2088], ["O", 0.6923, 0.1419, 0.3692], ["Nb", 0.5634, 0.1634, 0.9426], ["Nb", 0.9426, 0.4529, 0.785], ["O", 0.3077, 0.8278, 0.5877], ["Y", 0.4556, 0.4152, 0.7106], ["O", 0.9668, 0.9135, 0.053], ["N", 0.1471, 0.8686, 0.2834], ["O", 0.5248, 0.7224, 0.5573], ["Y", 0.7943, 0.0157, 0.4794], ["Nb", 0.7743, 0.6268, 0.9939], ["O", 0.3282, 0.1472, 0.3996], ["Nb", 0.2349, 0.5928, 0.7929], ["Nb", 0.8261, 0.2514, 0.6609], ["Y", 0.2158, 0.3853, 0.0239], ["Y", 0.9451, 0.745, 0.6854], ["O", 0.4786, 0.5818, 0.3996], ["Nb", 0.6208, 0.2899, 0.4079], ["N", 0.438, 0.1319, 0.0514], ["O", 0.5252, 0.2683, 0.819], ["Y", 0.6073, 0.71, 0.3042], ["Y", 0.5559, 0.8107, 0.9449], ["Nb", 0.3384, 0.6523, 0.0435], ["Nb", 0.3654, 0.7017, 0.5187], ["O", 0.1491, 0.3553, 0.4268], ["O", 0.8831, 0.8089, 0.2724], ["O", 0.9513, 0.6688, 0.0896], ["O", 0.8681, 0.1187, 0.8682], ["O", 0.0375, 0.7212, 0.5203], ["O", 0.7554, 0.6686, 0.6639], ["O", 0.742, 0.6667, 0.1584], ["O", 0.2477, 0.0284, 0.1446], ["O", 0.7349, 0.1124, 0.6604], ["N", 0.7705, 0.8014, 0.9609], ["O", 0.6448, 0.4068, 0.3081], ["O", 0.1946, 0.1717, 0.5753], ["O", 0.9884, 0.3217, 0.6693], ["O", 0.4296, 0.9917, 0.257], ["Y", 0.067, 0.5244, 0.4857], ["O", 0.2987, 0.3563, 0.6245], ["O", 0.4829, 0.301, 0.5094], ["O", 0.9139, 0.6112, 0.8544], ["O", 0.8408, 0.4646, 0.0711], ["O", 0.1408, 0.7417, 0.772], ["O", 0.6305, 0.6149, 0.9369], ["O", 0.3926, 0.7886, 0.3558], ["O", 0.9573, 0.8905, 0.8224], ["O", 0.0974, 0.9399, 0.5892], ["O", 0.8081, 0.0149, 0.1718], ["O", 0.2601, 0.6887, 0.1985], ["O", 0.0372, 0.3676, 0.9009], ["O", 0.2424, 0.2102, 0.9227], ["O", 0.731, 0.6087, 0.4289], ["Nb", 0.9494, 0.5286, 0.1929], ["Nb", 0.0222, 0.7955, 0.3654], ["O", 0.2992, 0.4365, 0.8435], ["O", 0.8145, 0.8845, 0.6309], ["O", 0.3476, 0.398, 0.3394], ["N", 0.0743, 0.4365, 0.1522], ["Nb", 0.8046, 0.8508, 0.1247], ["O", 0.2264, 0.2585, 0.1889], ["Nb", 0.3108, 0.2932, 0.4728], ["Nb", 0.0108, 0.0349, 0.9039], ["Y", 0.0559, 0.7622, 0.9598], ["Nb", 0.3093, 0.8645, 0.2261], ["N", 0.196, 0.6068, 0.9659], ["O", 0.0319, 0.1385, 0.0278], ["O", 0.9622, 0.965, 0.4042], ["O", 0.1175, 0.5129, 0.7083], ["Nb", 0.2953, 0.0622, 0.9714], ["O", 0.6358, 0.8697, 0.1579], ["O", 0.4021, 0.692, 0.8907], ["Y", 0.2226, 0.9222, 0.7335], ["Y", 0.8739, 0.2682, 0.0174], ["O", 0.9116, 0.5323, 0.615]]}, "run_times": ["r²SCAN and HSE06 on the channel's crystal in our DFT code (8 atoms): 8 s on 16 vCPUs (Intel Xeon).", "melt, quench and vibrations of the glass with PET-MAD, 6 runs (105 atoms): 1,678 to 1,770 s each on 4 vCPUs (AMD EPYC).", "r²SCAN relaxation of the glass in our DFT code, 6 runs (105 atoms): 185 to 627 s each on 16 vCPUs (AMD EPYC, Intel Xeon).", "levels of the glass in our DFT code, once with HSE06 and twice with dielectric-dependent PBE0, 6 runs (105 atoms): 272 to 821 s each on 16 vCPUs (AMD EPYC, Intel Xeon).", "melt and quench of the insulator on the channel with PET-MAD, 10 runs (275 atoms): 678 to 1,442 s each on 16 vCPUs (AMD EPYC, Intel Xeon).", "r²SCAN relaxation of the stack in our DFT code, 10 runs (371 atoms): 176 to 492 s each on 16 vCPUs (AMD EPYC, Intel Xeon)."]}